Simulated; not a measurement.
{"formula": "Sr3MgPd8", "space_group": "R3m", "property": "electric field gradients and quadrupole couplings", "method": {"name": "r²SCAN", "program": "our DFT code", "known_error": "In our tests on 74 crystals, 83 quadrupole couplings of various elements lay typically 10% from the measured ones, and within 25% four times in five, though small ones can be far off."}, "notes": ["The gradients are for atoms at rest. Vzz is the tensor's principal value of largest size. A coupling is the size of eQVzz/h, for the isotope's tabulated quadrupole moment Q (Stone, IAEA, INDC(NDS)-0833, 2021). A site's number counts its element's sites in the structure's order."], "caution": "Some of these results are doubtful; see the notes after them.", "values": {"sites": {"Sr1": {"Vzz_1e21_V_per_m2": 2.88, "asymmetry": 0.0, "isotope": "87Sr", "quadrupole_coupling_size_MHz": 21.2, "highest_NQR_line_MHz": 3.54}, "Sr2": {"Vzz_1e21_V_per_m2": 0.44, "asymmetry": 0.0, "isotope": "87Sr", "quadrupole_coupling_size_MHz": 3.24, "highest_NQR_line_MHz": 0.54}, "Sr3": {"Vzz_1e21_V_per_m2": -1.71, "asymmetry": 0.0, "isotope": "87Sr", "quadrupole_coupling_size_MHz": 12.6, "highest_NQR_line_MHz": 2.1}, "Mg": {"Vzz_1e21_V_per_m2": -0.27, "asymmetry": 0.0, "Vzz_axis": "along c (towards a neighbouring Sr)", "isotope": "25Mg", "quadrupole_coupling_size_MHz": 1.29, "highest_NQR_line_MHz": 0.388}, "Pd1": {"Vzz_1e21_V_per_m2": -6.88, "asymmetry": 0.0, "isotope": "105Pd", "quadrupole_coupling_size_MHz": 110, "highest_NQR_line_MHz": 32.9}, "Pd2": {"Vzz_1e21_V_per_m2": -12.5, "asymmetry": 0.0, "isotope": "105Pd", "quadrupole_coupling_size_MHz": 199, "highest_NQR_line_MHz": 59.8}, "Pd3": {"Vzz_1e21_V_per_m2": -9.86, "asymmetry": 0.44, "isotope": "105Pd", "quadrupole_coupling_size_MHz": 157, "highest_NQR_line_MHz": 45.6}, "Pd4": {"Vzz_1e21_V_per_m2": -10.2, "asymmetry": 0.41, "isotope": "105Pd", "quadrupole_coupling_size_MHz": 164, "highest_NQR_line_MHz": 47.6}}}, "structure": {"cell": {"a": 5.485, "c": 26.847}, "sites": [["Sr", "3a", 0, 0, 0], ["Sr", "3a", 0, 0, 0.1269], ["Sr", "3a", 0, 0, 0.5068], ["Mg", "3a", 0, 0, 0.6309], ["Pd", "3a", 0, 0, 0.3144], ["Pd", "3a", 0, 0, 0.815], ["Pd", "9b", 0.166, 0.834, 0.9003], ["Pd", "9b", 0.1682, 0.8318, 0.396]], "relaxed_in": "r²SCAN", "starting_structure": "a calculated one from the Alexandria database"}, "ground_state": {"method": "r²SCAN", "program": "our DFT code", "energy_above_hull_meV_per_atom": 59, "magnetic_order": "none"}, "notes_on_the_results": {"notes": ["The gradient at Pd1, Pd2, Pd3 and Pd4 is what is left of large parts that cancel. In our repeats of gradients over 0.3 × 10²¹ V/m² that passed our other checks, our DFT code's and VASP's sizes differed by over a quarter at 3 of 36 sites of Pd and 12 of 55 of Pt.", "At Sr1, Sr2, Sr3, Pd1, Pd2, Pd3 and Pd4, a coarser mesh of k-points may change the gradient by up to a quarter, or by 0.04 × 10²¹ V/m² where it is small."]}, "run_times": {"this_property": ["Our DFT code, r²SCAN single point with electric field gradients (12 atoms, 864 k-points): 15 s on 16 vCPUs (AMD EPYC).", "Our DFT code, r²SCAN single point with electric field gradients (12 atoms, 500 k-points): 62 s on 4 vCPUs (Intel Xeon).", "Together these used 8.1 vCPU-minutes."]}}